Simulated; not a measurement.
{"subject": "2H-MoS₂ with I on 2.08% of the S sites (7.7×10²⁰ cm⁻³)", "series": ["Dopants on 2.08% of the S sites of 2H-MoS₂ (7.7×10²⁰ cm⁻³)", "I on S in 2H-MoS₂"], "host": {"name": "2H-MoS₂", "space_group": "P6_3/mmc", "conventional_vectors_ang": {"a": [3.173, 0.0, 0.0], "b": [-1.587, 2.748, 0.0], "c": [0.0, 0.0, 12.436]}, "about": "Its lattice was relaxed beforehand in our DFT code, with r²SCAN+rVV10. It's the bulk layered crystal, and not a monolayer. Where the cell has several layers, only one holds a dopant.", "conduction_edge_at": "0.53 of the way from Γ to K", "valence_edge_at": "Γ"}, "cell": {"about": "One neutral dopant in a periodic cell with the undoped lattice, so the dopants form an ordered array, all of them substitutional, with no pairs, clusters or compensating defects. It doesn't show whether so much can be dissolved, or how much of it would be active in a real sample. In particular, one neutral dopant can't form a negative DX centre by taking another's electron.", "formula": "Mo24S47I", "nearest_dopants_apart_ang": 11.0, "vectors_ang": [[0.0, 10.992, 0.0], [-9.52, 5.496, 0.0], [0.0, 0.0, 12.436]]}, "structure": {"method": "r²SCAN+rVV10 in VASP 6.6.1 (our patched build), on a k-mesh of 3×3×3, through Γ, with our own optimiser. PBEsol first relaxed 6 starts with no symmetry in a cell of 72 atoms: the dopant on its site, with its neighbours moved out or in, with a bond broken in either of two ways, and shaken. r²SCAN+rVV10 then relaxed the lowest few there, each with the symmetry that it nearly had, and the best once more with no symmetry and a bond stretched. A form with less symmetry is taken only if it's lower by about 0.03 eV. In r²SCAN+rVV10, a dopant whose valence differs from the replaced atom's began with a moment, and unless one is given lost it, or was lower without it. A hybrid's own relaxation, which wasn't run, might trap a carrier that this leaves free.", "site": "S site, beside 3 Mo", "point_group": "3m", "keeps_the_site's_symmetry": true, "dopant's_move_ang": 0.42, "bonds_ang": ["Mo 2.758", "Mo 2.758", "Mo 2.758"], "moment_bohr_magnetons": 0.63, "the_replaced_atom's_bonds_ang": ["Mo 2.405", "Mo 2.405", "Mo 2.405"], "atoms_near_the_dopant_ang": ["I 0.000 0.000 0.000", "Mo 0.000 1.895 2.003", "Mo -1.642 -0.948 2.003", "Mo 1.642 -0.948 2.003", "S -1.606 2.789 0.452", "S -3.218 -0.004 0.452", "S 3.218 -0.004 0.452", "S 1.606 2.789 0.452", "S -1.612 -2.785 0.452", "S 1.612 -2.785 0.452", "S 0.000 1.846 -2.725", "S -1.599 -0.923 -2.725", "S 1.599 -0.923 -2.725", "S 0.000 0.000 3.484", "Mo 3.167 1.828 2.014", "Mo 0.000 -3.657 2.014", "Mo -3.167 1.828 2.014"]}, "lattice_strain": {"method": "r²SCAN+rVV10 in VASP 6.6.1 (our patched build): the doped cell's stress, less the undoped cell's and corrected for the plane waves' cutoff and the forces left on its atoms, over the host's stiffness. This is the strain that would free the cell, to first order, averaged over the dopant's orientations. It includes the free carriers' own effect. The bands below are at the undoped lattice, and the gap's further change is the undoped host's under this strain, in r²SCAN+rVV10.", "known_error": "Against measured lattices, for 17 dopants in Si, Ge, diamond, GaAs, GaSb and two oxides, the median error in the strain over the dopants' density was 0.25 Å³, or 9%, with every sign right, which passed our check. In those oxides, Nb's in SrTiO₃ was 1% too large, and Sn's in In₂O₃ 37% too small. It has no layered host.", "mean_linear_strain_percent": 0.443, "by_axis_percent": {"across c": 0.181, "along c": 0.968}, "linear_strain_over_the_dopants'_density_ang3": 5.77, "gap's_further_change_eV": 0.049}, "bands": {"method": "Each method is a self-consistent run in VASP 6.6.1 (our patched build) on the structure above, with a Gaussian smearing of 0.08 eV and no spin–orbit coupling. Our own script unfolds its orbitals by projecting them on the host's Bloch states. A doped cell's band edge is where most of the weight of the host's edge state has gone, so the dopant's own states may lie in the gap beyond it. Where the dopant splits degenerate states, an edge or valley is the mean of those that fold onto one k-point of the cell. Changes are from the same cell with no dopant, and an edge's own shift is against the mean potential at the cores of the host's atoms beyond the dopant's neighbours. A share on an atom is that of the weight within all the atoms' spheres. Carriers count as free where over half of their orbital (or 35%, if that gives a whole number of them) lies on the host's few states nearest the edge, or nearly all on its nearest dozen, and the edge itself holds some. Two filled orbitals that share one such state evenly count as one. The plane waves reach 330 eV, with the PAW files I_GW, Mo_sv and S_GW. Levels are from the doped cell's valence edge, and their ranges are over the k-points that were run. The dopant's own are the states with over a quarter of their weight on it, within the energies that were looked at. For these levels, an edge that isn't well defined is taken as the undoped cell's, aligned by the potential at the cores, or, in a cell with no free carriers or partly filled band, as its lowest empty level, if that is higher.", "known_error": "Which of a dopant's carriers are bound, and its own levels, weren't checked against measurements, and one dopant in a cell can't be a mixture of charge states. Mo on 6.25% of In₂O₃'s In sites has no free electrons here in HSE06, though measured Mo-doped films have 2 to 5×10²⁰ cm⁻³. In our tests on F in ZnO and Al in Si, a cutoff of 620 eV with finer grids moved the meta-GGAs' change of gap, Fermi level and mass by at most 1%. For Al in 54 atoms of Si, a finer k-mesh moved HSE06's by 3%, 1% and under 1%. The array's shape matters. For 147 dopants in two shapes of cell, scaled to one concentration, r²SCAN's change of gap differed by a median of 0.012 eV (28% of it), and for one in ten by over 0.04 eV, or more than its own size.", "HSE06, a screened hybrid": {"k_mesh": "2×2×2, shifted off Γ", "spin": "It was started with a moment, and the array's moments are all parallel. An edge's level is the two spins' mean.", "outcome": "The dopant mixes so strongly with the host's conduction band that its electrons are neither clearly free nor clearly bound, so they are given no number, Fermi level or mass.", "moment_bohr_magnetons": {"in_the_dopant's_sphere": 0.05, "in_its_neighbours'": 0.83}, "undoped_gap_eV": 1.489, "gap_change_eV": -0.091, "conduction_edge": {"shift_eV": -0.1, "weight_kept_percent": 80, "on_the_dopant_percent": 2.1, "split_in_the_majority_spin_between": [{"shift_eV": -0.485, "weight_percent": 19}, {"shift_eV": -0.031, "weight_percent": 66}, {"shift_eV": 0.066, "weight_percent": 7}], "minority_spin_over_majority_eV": 0.084}, "valence_edge": {"shift_eV": -0.01, "weight_kept_percent": 98, "on_the_dopant_percent": 0.2, "minority_spin_over_majority_eV": 0.044}, "next_valleys": [{"band": "conduction", "at": "K", "from_the_edge_when_undoped_eV": 0.001, "change_eV": 0.126}], "impurity_bands_in_the_gap": [{"spin": "majority", "mean_eV": 1.25, "range_eV": [1.0, 1.32], "filled_percent": 50, "on_the_dopant_percent": 10, "on_its_neighbours_percent": 56, "can_hold_electrons": 2}], "energies_looked_at_eV": [-1.1, 2.6]}, "r²SCAN, a meta-GGA": {"k_mesh": "5×5×5, through Γ", "spin": "It was started with a moment, and the array's moments are all parallel. An edge's level is the two spins' mean.", "outcome": "The dopant mixes so strongly with the host's conduction band that its electrons are neither clearly free nor clearly bound, so they are given no number, Fermi level or mass.", "moment_bohr_magnetons": {"in_the_dopant's_sphere": 0.03, "in_its_neighbours'": 0.42}, "undoped_gap_eV": 1.03, "gap_change_eV": -0.076, "conduction_edge": {"shift_eV": -0.088, "weight_kept_percent": 88, "on_the_dopant_percent": 2.4, "split_in_the_majority_spin_between": [{"shift_eV": -0.28, "weight_percent": 26}, {"shift_eV": -0.028, "weight_percent": 62}], "minority_spin_over_majority_eV": 0.029}, "valence_edge": {"shift_eV": -0.012, "weight_kept_percent": 98, "on_the_dopant_percent": 0.2, "minority_spin_over_majority_eV": 0.017}, "next_valleys": [{"band": "conduction", "at": "K", "from_the_edge_when_undoped_eV": 0.064, "change_eV": 0.108}]}, "TASK, a meta-GGA made for band gaps": {"k_mesh": "5×5×5, through Γ", "spin": "It was started with a moment, and the array's moments are all parallel. An edge's level is the two spins' mean.", "outcome": "The dopant mixes so strongly with the host's conduction band that its electrons are neither clearly free nor clearly bound, so they are given no number, Fermi level or mass.", "moment_bohr_magnetons": {"cell": 0.88, "in_the_dopant's_sphere": 0.05, "in_its_neighbours'": 0.71}, "undoped_gap_eV": 1.225, "conduction_edge": {"note": "It isn't well defined, since the dopant spreads its weight over levels that lie well apart.", "split_in_the_majority_spin_between": [{"shift_eV": -0.348, "weight_percent": 20}, {"shift_eV": -0.037, "weight_percent": 71}]}, "valence_edge": {"shift_eV": -0.008, "weight_kept_percent": 98, "on_the_dopant_percent": 0.2, "minority_spin_over_majority_eV": 0.028}, "next_valleys": [{"band": "conduction", "at": "K", "from_the_edge_when_undoped_eV": -0.072, "change_eV": null}], "impurity_bands_in_the_gap": [{"spin": "majority", "mean_eV": 1.1, "range_eV": [0.88, 1.21], "filled_percent": 46, "on_the_dopant_percent": 10, "on_its_neighbours_percent": 54, "can_hold_electrons": 2}], "energies_looked_at_eV": [-1.2, 2.1], "notes": ["In this method the undoped conduction band has another state 0.07 eV further into the gap than the edge that is followed, and so a narrower gap than is given."]}, "LAK, a meta-GGA made for gaps and bonding": {"k_mesh": "5×5×5, through Γ", "spin": "It was started with a moment, and the array's moments are all parallel. An edge's level is the two spins' mean.", "outcome": "The dopant mixes so strongly with the host's conduction band that its electrons are neither clearly free nor clearly bound, so they are given no number, Fermi level or mass.", "moment_bohr_magnetons": {"cell": 0.92, "in_the_dopant's_sphere": 0.04, "in_its_neighbours'": 0.76}, "undoped_gap_eV": 1.08, "gap_change_eV": -0.067, "conduction_edge": {"shift_eV": -0.08, "weight_kept_percent": 87, "on_the_dopant_percent": 2.1, "split_in_the_majority_spin_between": [{"shift_eV": -0.323, "weight_percent": 23}, {"shift_eV": -0.02, "weight_percent": 70}], "minority_spin_over_majority_eV": 0.055}, "valence_edge": {"shift_eV": -0.013, "weight_kept_percent": 98, "on_the_dopant_percent": 0.2, "minority_spin_over_majority_eV": 0.034}, "next_valleys": [{"band": "conduction", "at": "K", "from_the_edge_when_undoped_eV": 0.039, "change_eV": 0.104}]}}, "run_times": ["PBEsol relaxation of a doped cell in VASP, 6 runs (72 atoms): 417 to 1,086 s each on 8 vCPUs (AMD EPYC, Intel Xeon).", "r²SCAN+rVV10 relaxation of a doped cell in VASP, 2 runs (72 atoms): 1,350 to 3,740 s each on 32 vCPUs (Intel Xeon).", "r²SCAN+rVV10 stress of the doped cell in VASP (72 atoms): 5,002 s on 32 vCPUs (Intel Xeon).", "r²SCAN+rVV10 stress of the undoped cell in VASP (72 atoms): 1,546 s on 32 vCPUs (AMD EPYC).", "r²SCAN bands of the doped cell in VASP (72 atoms): 2,775 s on 32 vCPUs (Intel Xeon).", "r²SCAN bands of the undoped cell in VASP (72 atoms): 1,108 s on 32 vCPUs (AMD EPYC).", "r²SCAN bands of the undoped cell with carriers in a uniform background in VASP (72 atoms): 1,261 s on 32 vCPUs (AMD EPYC).", "TASK bands of the doped cell in VASP (72 atoms): 2,104 s on 32 vCPUs (Intel Xeon).", "TASK bands of the undoped cell in VASP (72 atoms): 927 s on 32 vCPUs (Intel Xeon).", "TASK bands of the undoped cell with carriers in a uniform background in VASP (72 atoms): 978 s on 32 vCPUs (AMD EPYC).", "LAK bands of the doped cell in VASP (72 atoms): 2,749 s on 32 vCPUs (AMD EPYC).", "LAK bands of the undoped cell in VASP (72 atoms): 1,018 s on 32 vCPUs (AMD EPYC).", "LAK bands of the undoped cell with carriers in a uniform background in VASP (72 atoms): 838 s on 32 vCPUs (Intel Xeon).", "HSE06 bands of the doped cell in VASP (72 atoms): 8,334 s on 32 vCPUs (AMD EPYC).", "HSE06 bands of the undoped cell in VASP (72 atoms): 7,303 s on 32 vCPUs (AMD EPYC).", "HSE06 bands of the undoped cell with carriers in a uniform background in VASP (72 atoms): 5,652 s on 32 vCPUs (AMD EPYC)."]}